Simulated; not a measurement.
{"formula": "Ti5AgSn3", "space_group": "P6_3/mcm", "property": "magnetic ground state among collinear orders", "method": {"name": "r²SCAN", "program": "dft", "known_error": "On metals with no moment on V to Ni or in an f shell in our tests, it told rightly whether a magnet has a net moment or is an antiferromagnet in 4 of 7, gave moments to 7 of 18 that have no magnetic order, and made weak magnets' moments several times too large. Its competing phases and elements may have used any of our builds. Put on one zero, their energies agreed within 0.13 meV per atom in nine of ten, but about one magnetic run in fifty ended in another state."}, "notes": ["The moments are spins alone, and a site's is that within a sphere whose radius is about 0.4 of its atom's shortest bond.", "A label such as Ti1 counts that element's sites, in the structure's order.", "The values with spin–orbit coupling rest on a further run, with no atom moved and the spins started along c. All the others leave it out.", "The polarisation is averaged over about 0.1 eV.", "r²SCAN can give a metal moments that are too large, or that the real one lacks, and can choose the wrong order."], "caution": "Some of these results are doubtful; see the notes after them.", "structure": {"cell": {"a": 8.264, "c": 5.633}, "sites": [["Ti", "4d", "1/3", "2/3", 0], ["Ti", "6g", 0.289, 0, 0.25], ["Ag", "2b", 0, 0, 0], ["Sn", "6g", 0.6256, 0, 0.25]], "relaxed_in": "r²SCAN", "starting_structure": "a calculated one from the Materials Project"}, "values": {"magnetic_order": "ferromagnetic", "kind_of_order_is_decided_in_this_method": false, "net_moment_μB_per_formula_unit": 2.18, "magnetisation_T": 0.15, "site_moments_μB": {"Ti1": 0.61, "Ti2": 0.17}, "spin_polarisation_at_fermi_level_percent": 2, "with_spin_orbit": {"sizes_of_spin_moments_μB": {"Ti": {"from": 0.18, "to": 0.6}}, "net_spin_moment_μB_per_formula_unit": 2.22}, "without_it_on_the_same_k_points": {"sizes_of_spin_moments_μB": {"Ti": {"from": 0.18, "to": 0.6}}, "net_spin_moment_μB_per_formula_unit": 2.22}, "list_of_orders": [{"order": "parallel spins", "energy_meV_per_magnetic_atom": 0}, {"order": "spins opposed in half of the Ti1–Ti1 pairs at 2.82 Å and 2/3 of the Ti1–Ti2 pairs at 3.27 Å", "energy_meV_per_magnetic_atom": 8.9}, {"order": "spins opposed in half of the Ti1–Ti1 pairs at 2.82 Å (0.5 μB on only 2/5 of the Ti)", "energy_meV_per_magnetic_atom": 10.5}]}, "ground_state": {"method": "r²SCAN", "program": "dft", "energy_above_hull_meV_per_atom": 19}, "notes_on_the_results": {"notes": ["By their coarse meshes of k-points, the list's energies can be several meV off.", "The magnetic order is undecided, since the lowest states are too close to rank with confidence. One of them has a net moment of 0.3 μB per formula unit, and the values are for another.", "This is the lowest state found from 13 collinear starts. The list's distances and energies, per magnetic atom, are from rougher runs with fewer k-points, on the structure relaxed from parallel spins. With the two compared states relaxed and with the full k-points, the best other state (spins opposed in half of the Ti1–Ti1 pairs at 2.82 Å and 7/10 of Ti1–Ti2 at 3.27 Å) lies 2.3 meV per magnetic atom higher. The list leaves out further states, from +10.8 up. The atoms that count as magnetic here are 2/5 of the Ti.", "The best other state, which lay at +8.9 meV per magnetic atom in the rougher runs, has relaxed into a structure that differs from the ground state's by shifts of up to 0.13 Å. A start with parallel spins that is relaxed from there falls into another state of its spins, and reaches no clearly lower form."]}}